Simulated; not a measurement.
{"material": "amorphous Si₀.₆Ta₀.₄O₁.₆N₀.₄ on monolayer WS₂", "family": "amorphous insulators on monolayer channels", "design": {"channel": "WS2", "host": "Si", "guest": "Ta", "share": 0.4, "nitrogen": 0.2}, "what": "one periodic stack of amorphous Si₀.₆Ta₀.₄O₁.₆N₀.₄ and monolayer WS₂, with two interfaces", "formula": "Ta16W12H8N16O68S24Si24", "method": "A stack is periodic, with one perfect trigonal prismatic sheet of 12 formula units between the two faces of a film of the insulator. The film was melted and quenched alone by the learned potential PET-MAD, with every mass set to 25 u, and four hydrogens on each face, which extra anions balance (two H₂O in an oxide). Restraints kept it within 21 Å, the anions apart, and each hydrogen on an anion near its face. That potential, with D3's dispersion, laid the sheet on the film and set the stack's height. Then r²SCAN+rVV10 relaxed its atoms for up to about eight steps at Γ, and r²SCAN at one other k-point lined up the sheet and the film's middle by the potentials at their atoms. The insulator's edges are medians over 6 cells of the glass alone, which PET-MAD quenched and r²SCAN relaxed. They are from PBE0 with 1/ε∞ of exact exchange, in one snapshot of PET-MAD's zero-point and 300 K vibrations. The sheet is cut from the 2H crystal, as r²SCAN+rVV10 relaxes that. Its edges are the free sheet's in HSE06, each moved as spin–orbit coupling moves r²SCAN's. The code is our DFT code, but for the crystal, the spin–orbit shifts and the glass's ε∞, which are VASP's.", "check_against_measurements": {"summary": "This method failed its check, against 20 barriers for holes by photoemission on MoS₂ and WS₂ of one or more layers. A change of insulator was 1.31 eV off (root mean square), where 0.5 was allowed and predicting no change gives 1.28. The values were 1.0 eV off, and the worst, one each of TiO₂ and ZnO, 2.5 eV. Three changes of channel on silica were 0.95 eV off, against 0.57. Six conduction edges by internal photoemission were from 0.4 eV too low to 1.4 eV too high. These figures are from before hydrogen was tethered to the anions in the melt. The channel's gap, which the barrier for electrons subtracts, is unchecked, as are the density, the permittivity and the bonds.", "properties": {}}, "caveats": ["The barriers rest on the dipoles of the film's faces, which the potential and the assumed amount of hydrogen set, and the standard errors leave that out. The potential feels no long-range field, and nothing keeps a film unpolarised. So a stack's barriers are for the film's middle, between faces whose own can differ by 2 eV. An insulator that is grown on a sheet may meet it quite differently, and its screening of the sheet's gap isn't included.", "A stack has a gap if r²SCAN gives it over 0.3 eV at its one k-point. The others are averaged in, and the mean is unsound if they are the majority.", "By our own rule, a cell is partly crystallised if its cations' strongest Bragg peak is over half a perfect crystal's. Glassy ones have 0.15 to 0.4 of it, and some lie between.", "The hybrid's gaps of these glasses can miss those of real films by about 2 eV either way. Silica's is 9.9 eV against a measured 8.9 (Afanas'ev and Stesmans, 2000).", "The quick quench leaves defects in some films, such as molecules of water, or silicon with under four anions."], "against_photoemission": "This very pair wasn't compared. In the check's SiO₂ on monolayer WS₂, the barrier for holes is 0.97 eV above one group's measured value. In the check's SiO₂ on multilayer WS₂, the insulator's conduction edge over the channel's valence edge is 0.59 eV above one group's measured value, and the barrier for holes is 0.85 eV above one group's measured value. Nitrogen moves the valence edge, and this design may miss by another amount.", "this_stack": {"electron_barrier_ev": 1.338, "hole_barrier_ev": 2.036, "r2scan_gap_at_one_k_point_ev": 2.462}, "mean_of_all_stacks": {"electron_barrier_ev": 1.044, "hole_barrier_ev": 2.334, "percent_with_a_gap": 81.25}, "partly_crystallised": false, "strongest_bragg_peak_of_the_cations": 0.211, "closest_pair_across_without_hydrogen": {"atoms": "S–O", "angstrom": 2.87}, "hydrogens_on_no_anion": 0, "oxygens_with_two_or_more_hydrogens": 0, "silicons_with_under_four_anions": 0, "quench_ps": 14.4, "structure_from_learned_potential": {"lattice_angstrom": [[10.97, 0.0, 0.0], [-5.485, 9.5, 0.0], [0.0, 0.0, 27.997]], "sites_fractional": [["W", 0.1655, 0.6667, 0.0573], ["S", 0.8318, 0.3326, 0.0019], ["S", 0.8336, 0.3347, 0.1135], ["W", 0.3323, 0.0001, 0.0572], ["S", 0.9984, 0.6661, 0.0018], ["S", 0.9981, 0.6662, 0.1128], ["W", 0.1657, 0.1669, 0.0568], ["S", 0.8335, 0.8332, 0.0025], ["S", 0.8323, 0.833, 0.1134], ["W", 0.3324, 0.501, 0.0564], ["S", 0.9975, 0.1655, 0.0014], ["S", 0.0004, 0.1671, 0.1129], ["W", 0.4989, 0.8339, 0.0575], ["S", 0.1643, 0.5, 0.0012], ["S", 0.1661, 0.5003, 0.1127], ["W", 0.4992, 0.3337, 0.0568], ["S", 0.1651, 0.9992, 0.0013], ["S", 0.1655, 0.0005, 0.1126], ["W", 0.6659, 0.6667, 0.0574], ["S", 0.3325, 0.3334, 0.0007], ["S", 0.333, 0.3352, 0.1115], ["W", 0.8325, 0.0001, 0.0579], ["S", 0.5009, 0.669, 0.0013], ["S", 0.4985, 0.6666, 0.1127], ["W", 0.6656, 0.1674, 0.0582], ["S", 0.3326, 0.8334, 0.0015], ["S", 0.3318, 0.8335, 0.113], ["W", 0.8319, 0.4994, 0.0573], ["S", 0.4998, 0.1667, 0.0017], ["S", 0.4977, 0.1678, 0.1132], ["W", 0.9991, 0.8329, 0.0577], ["S", 0.6665, 0.5006, 0.0014], ["S", 0.6653, 0.4998, 0.1129], ["W", 0.9987, 0.3329, 0.0573], ["S", 0.6658, 0.0015, 0.0028], ["S", 0.6654, 0.9999, 0.1138], ["Si", 0.0835, 0.8382, 0.8501], ["O", 0.0203, 0.5272, 0.5869], ["O", 0.8794, 0.5096, 0.8975], ["O", 0.7633, 0.4867, 0.5956], ["O", 0.141, 0.7904, 0.896], ["Si", 0.5196, 0.388, 0.3857], ["O", 0.7488, 0.9147, 0.9153], ["O", 0.1707, 0.7911, 0.5351], ["O", 0.7312, 0.4988, 0.4973], ["O", 0.8586, 0.1061, 0.8353], ["Ta", 0.5925, 0.0422, 0.3222], ["Si", 0.8172, 0.2341, 0.4163], ["O", 0.9989, 0.6666, 0.4684], ["Si", 0.8478, 0.9002, 0.5287], ["O", 0.2146, 0.9561, 0.8197], ["Si", 0.0377, 0.7806, 0.6883], ["O", 0.7352, 0.1988, 0.4656], ["O", 0.9123, 0.1575, 0.4119], ["Si", 0.1118, 0.756, 0.2516], ["Ta", 0.2127, 0.6282, 0.5648], ["O", 0.7032, 0.4888, 0.8304], ["O", 0.0329, 0.8572, 0.6396], ["Ta", 0.776, 0.5237, 0.4316], ["N", 0.9161, 0.9918, 0.5786], ["O", 0.8447, 0.143, 0.2192], ["Si", 0.6859, 0.7992, 0.311], ["O", 0.2172, 0.0186, 0.5789], ["N", 0.9243, 0.9332, 0.236], ["O", 0.8508, 0.8177, 0.324], ["O", 0.9121, 0.791, 0.5235], ["O", 0.6765, 0.802, 0.5241], ["Ta", 0.5347, 0.4119, 0.7957], ["O", 0.4888, 0.5546, 0.7865], ["O", 0.2152, 0.247, 0.6004], ["N", 0.6145, 0.5548, 0.41], ["O", 0.2991, 0.1613, 0.294], ["N", 0.4826, 0.9704, 0.6879], ["N", 0.5481, 0.1574, 0.2887], ["Si", 0.2842, 0.9199, 0.5735], ["Ta", 0.2709, 0.0812, 0.4263], ["N", 0.0355, 0.9949, 0.3985], ["O", 0.1962, 0.8064, 0.7005], ["Ta", 0.8299, 0.9328, 0.8608], ["O", 0.6526, 0.264, 0.5447], ["O", 0.9365, 0.6881, 0.2564], ["Ta", 0.8791, 0.4513, 0.6383], ["Si", 0.4723, 0.2577, 0.2873], ["Ta", 0.592, 0.9481, 0.7389], ["O", 0.9619, 0.3348, 0.6529], ["O", 0.3982, 0.704, 0.5346], ["Si", 0.8699, 0.0479, 0.2582], ["Ta", 0.5584, 0.1067, 0.5006], ["Ta", 0.0704, 0.0378, 0.614], ["O", 0.3801, 0.2441, 0.8179], ["O", 0.2241, 0.1981, 0.2022], ["N", 0.4287, 0.127, 0.4648], ["O", 0.2039, 0.7401, 0.2937], ["O", 0.5166, 0.4053, 0.5587], ["Si", 0.5326, 0.7841, 0.4997], ["O", 0.4207, 0.8872, 0.339], ["Si", 0.9737, 0.844, 0.3681], ["Ta", 0.9678, 0.0148, 0.7342], ["O", 0.7564, 0.8606, 0.4125], ["Si", 0.868, 0.5289, 0.841], ["O", 0.3598, 0.2771, 0.4027], ["Si", 0.2658, 0.0973, 0.7872], ["Si", 0.6102, 0.7083, 0.4078], ["O", 0.691, 0.7826, 0.8252], ["O", 0.9453, 0.6053, 0.6794], ["O", 0.4412, 0.0068, 0.5552], ["O", 0.7598, 0.9443, 0.7325], ["Si", 0.2422, 0.8257, 0.3469], ["O", 0.9797, 0.6882, 0.824], ["N", 0.9128, 0.4211, 0.4166], ["O", 0.1534, 0.5451, 0.4951], ["Si", 0.3284, 0.8172, 0.6698], ["O", 0.5742, 0.3619, 0.7399], ["O", 0.7063, 0.1575, 0.3719], ["Ta", 0.4028, 0.3408, 0.6142], ["Si", 0.0551, 0.8095, 0.5022], ["N", 0.0355, 0.1206, 0.6755], ["O", 0.5552, 0.9345, 0.4845], ["O", 0.524, 0.3821, 0.3277], ["O", 0.4953, 0.3419, 0.2358], ["N", 0.976, 0.853, 0.7283], ["Si", 0.8566, 0.7757, 0.2619], ["Si", 0.6691, 0.4161, 0.5481], ["O", 0.0256, 0.1511, 0.2823], ["O", 0.296, 0.9729, 0.3828], ["N", 0.2786, 0.7947, 0.6116], ["O", 0.2002, 0.411, 0.6954], ["O", 0.6405, 0.3494, 0.4044], ["N", 0.4342, 0.2127, 0.648], ["O", 0.8894, 0.6903, 0.3947], ["O", 0.3639, 0.6907, 0.6847], ["Si", 0.317, 0.5357, 0.6628], ["Ta", 0.8412, 0.2286, 0.7897], ["Ta", 0.5252, 0.1815, 0.698], ["N", 0.9618, 0.2411, 0.7435], ["Si", 0.5202, 0.6971, 0.8165], ["Si", 0.9058, 0.0094, 0.4263], ["O", 0.1939, 0.7, 0.3894], ["O", 0.3599, 0.1017, 0.7428], ["O", 0.1478, 0.9546, 0.4759], ["O", 0.1672, 0.9209, 0.239], ["Ta", 0.1405, 0.0777, 0.2534], ["N", 0.7164, 0.9618, 0.2939], ["O", 0.4415, 0.497, 0.6551], ["O", 0.7131, 0.3041, 0.6725], ["N", 0.6526, 0.1279, 0.7642], ["O", 0.4867, 0.7976, 0.7826], ["O", 0.9084, 0.0085, 0.4838], ["O", 0.5018, 0.6977, 0.4487], ["O", 0.1259, 0.6716, 0.2061], ["O", 0.9869, 0.9057, 0.8675], ["O", 0.1282, 0.1127, 0.778], ["O", 0.2587, 0.5295, 0.609], ["O", 0.8868, 0.4119, 0.8112], ["Ta", 0.0847, 0.5747, 0.4387], ["O", 0.6826, 0.7002, 0.265], ["O", 0.5691, 0.7209, 0.3514], ["Si", 0.0399, 0.2799, 0.6885], ["O", 0.0929, 0.8402, 0.336], ["N", 0.4415, 0.6526, 0.8702], ["H", 0.2011, 0.6512, 0.2083], ["H", 0.3259, 0.2654, 0.2046], ["H", 0.754, 0.1044, 0.2043], ["H", 0.5456, 0.443, 0.2393], ["H", 0.3372, 0.6137, 0.8743], ["H", 0.4942, 0.7095, 0.8993], ["H", 0.9569, 0.5863, 0.9143], ["H", 0.1961, 0.8594, 0.92]]}, "structure_after_r2scan": {"lattice_angstrom": [[10.97, 0.0, 0.0], [-5.485, 9.5, 0.0], [0.0, 0.0, 27.997]], "sites_fractional": [["W", 0.168, 0.6729, 0.058], ["S", 0.8343, 0.3387, 0.0022], ["S", 0.836, 0.3403, 0.1144], ["W", 0.3352, 0.0065, 0.0579], ["S", 0.001, 0.6722, 0.0021], ["S", 0.0009, 0.673, 0.1138], ["W", 0.1687, 0.1732, 0.0573], ["S", 0.8363, 0.8396, 0.0023], ["S", 0.835, 0.8392, 0.1141], ["W", 0.3354, 0.5072, 0.0571], ["S", 0.0008, 0.1724, 0.0016], ["S", 0.0032, 0.173, 0.1138], ["W", 0.5019, 0.8403, 0.058], ["S", 0.1674, 0.5064, 0.0015], ["S", 0.1691, 0.5063, 0.1136], ["W", 0.5021, 0.3401, 0.0574], ["S", 0.1685, 0.0058, 0.0015], ["S", 0.1682, 0.0065, 0.1135], ["W", 0.6688, 0.6731, 0.0577], ["S", 0.3355, 0.3401, 0.0011], ["S", 0.3358, 0.3414, 0.1127], ["W", 0.8352, 0.0063, 0.0581], ["S", 0.503, 0.6748, 0.0015], ["S", 0.5015, 0.6728, 0.1136], ["W", 0.6683, 0.1734, 0.0586], ["S", 0.3349, 0.8397, 0.0019], ["S", 0.3348, 0.8398, 0.114], ["W", 0.8346, 0.5059, 0.058], ["S", 0.5025, 0.1729, 0.0019], ["S", 0.5007, 0.1736, 0.1142], ["W", 0.0017, 0.8394, 0.0579], ["S", 0.6691, 0.5067, 0.0015], ["S", 0.6679, 0.5062, 0.1139], ["W", 0.0017, 0.3392, 0.0579], ["S", 0.6686, 0.0082, 0.0026], ["S", 0.6684, 0.006, 0.1144], ["Si", 0.0787, 0.8364, 0.8497], ["O", 0.0171, 0.5255, 0.5858], ["O", 0.8796, 0.5103, 0.8971], ["O", 0.7602, 0.4887, 0.5953], ["O", 0.1375, 0.7872, 0.8948], ["Si", 0.5234, 0.3878, 0.3855], ["O", 0.7421, 0.9104, 0.9166], ["O", 0.1716, 0.7891, 0.534], ["O", 0.7285, 0.4995, 0.4976], ["O", 0.8556, 0.1048, 0.8354], ["Ta", 0.5944, 0.0399, 0.3227], ["Si", 0.8147, 0.2334, 0.4172], ["O", 0.9938, 0.6575, 0.4695], ["Si", 0.8495, 0.9007, 0.5282], ["O", 0.21, 0.954, 0.819], ["Si", 0.0367, 0.7792, 0.6863], ["O", 0.7351, 0.2001, 0.467], ["O", 0.9114, 0.159, 0.4128], ["Si", 0.1074, 0.7459, 0.2524], ["Ta", 0.2103, 0.6259, 0.5638], ["O", 0.6977, 0.4838, 0.8314], ["O", 0.0374, 0.8567, 0.6372], ["Ta", 0.7778, 0.5267, 0.4322], ["N", 0.9179, 0.9922, 0.5783], ["O", 0.8577, 0.146, 0.2205], ["Si", 0.6873, 0.8005, 0.3114], ["O", 0.2162, 0.0185, 0.5758], ["N", 0.9285, 0.9308, 0.2374], ["O", 0.8503, 0.8151, 0.325], ["O", 0.9125, 0.7906, 0.5229], ["O", 0.6781, 0.8046, 0.5237], ["Ta", 0.5324, 0.4098, 0.7949], ["O", 0.4899, 0.5548, 0.7848], ["O", 0.2126, 0.2473, 0.5993], ["N", 0.6181, 0.5568, 0.4086], ["O", 0.3082, 0.1542, 0.2941], ["N", 0.4795, 0.9702, 0.6864], ["N", 0.5615, 0.1597, 0.2874], ["Si", 0.2837, 0.919, 0.5728], ["Ta", 0.2725, 0.0822, 0.4264], ["N", 0.0367, 0.9998, 0.3976], ["O", 0.1934, 0.8036, 0.7002], ["Ta", 0.8259, 0.9321, 0.8625], ["O", 0.6505, 0.2638, 0.5456], ["O", 0.9328, 0.6816, 0.2581], ["Ta", 0.8757, 0.4497, 0.6369], ["Si", 0.4803, 0.2559, 0.2872], ["Ta", 0.5875, 0.9452, 0.7377], ["O", 0.9589, 0.3326, 0.6516], ["O", 0.3989, 0.7028, 0.535], ["Si", 0.8782, 0.0484, 0.2596], ["Ta", 0.5578, 0.1058, 0.5014], ["Ta", 0.0732, 0.0386, 0.613], ["O", 0.3762, 0.2427, 0.8166], ["O", 0.2268, 0.1908, 0.2032], ["N", 0.4275, 0.1276, 0.4663], ["O", 0.1953, 0.7291, 0.2959], ["O", 0.5126, 0.4047, 0.5579], ["Si", 0.5323, 0.7837, 0.4996], ["O", 0.4175, 0.8878, 0.3369], ["Si", 0.9763, 0.8475, 0.3685], ["Ta", 0.963, 0.012, 0.7328], ["O", 0.7574, 0.862, 0.4131], ["Si", 0.8638, 0.5271, 0.8406], ["O", 0.3635, 0.2778, 0.4023], ["Si", 0.2618, 0.0953, 0.7863], ["Si", 0.612, 0.7098, 0.4078], ["O", 0.6906, 0.7861, 0.8245], ["O", 0.9425, 0.604, 0.6779], ["O", 0.4426, 0.005, 0.5561], ["O", 0.754, 0.941, 0.7289], ["Si", 0.2406, 0.8242, 0.3473], ["O", 0.9734, 0.687, 0.823], ["N", 0.9137, 0.4197, 0.4158], ["O", 0.1528, 0.5412, 0.4958], ["Si", 0.3262, 0.8164, 0.6692], ["O", 0.5714, 0.3581, 0.7393], ["O", 0.7004, 0.1526, 0.374], ["Ta", 0.3998, 0.3411, 0.6136], ["Si", 0.0539, 0.8051, 0.5013], ["N", 0.0348, 0.12, 0.6748], ["O", 0.5506, 0.9322, 0.4836], ["O", 0.5308, 0.3798, 0.3276], ["O", 0.498, 0.3376, 0.2356], ["N", 0.9732, 0.8527, 0.7253], ["Si", 0.8569, 0.773, 0.2629], ["Si", 0.6652, 0.4156, 0.5479], ["O", 0.0345, 0.1464, 0.2841], ["O", 0.2974, 0.9738, 0.3834], ["N", 0.275, 0.7931, 0.611], ["O", 0.196, 0.4099, 0.6953], ["O", 0.6433, 0.3506, 0.406], ["N", 0.4275, 0.2105, 0.6477], ["O", 0.8958, 0.6965, 0.3967], ["O", 0.3616, 0.6899, 0.6844], ["Si", 0.3137, 0.5344, 0.6627], ["Ta", 0.8386, 0.2268, 0.79], ["Ta", 0.5214, 0.1793, 0.697], ["N", 0.9563, 0.2379, 0.7425], ["Si", 0.5201, 0.6963, 0.8151], ["Si", 0.9071, 0.0117, 0.4262], ["O", 0.1941, 0.7023, 0.3911], ["O", 0.3544, 0.0985, 0.7415], ["O", 0.1454, 0.9463, 0.4731], ["O", 0.167, 0.911, 0.2387], ["Ta", 0.1468, 0.0712, 0.2547], ["N", 0.7225, 0.9647, 0.2946], ["O", 0.438, 0.4952, 0.6553], ["O", 0.7079, 0.3007, 0.6711], ["N", 0.649, 0.1239, 0.7643], ["O", 0.4836, 0.7961, 0.7821], ["O", 0.9117, 0.0102, 0.4839], ["O", 0.5026, 0.6963, 0.4488], ["O", 0.1208, 0.6576, 0.2081], ["O", 0.9831, 0.9041, 0.8676], ["O", 0.1227, 0.1088, 0.7769], ["O", 0.255, 0.5282, 0.6089], ["O", 0.8823, 0.4102, 0.8106], ["Ta", 0.0848, 0.5709, 0.439], ["O", 0.6831, 0.7007, 0.2657], ["O", 0.5693, 0.7243, 0.3517], ["Si", 0.0357, 0.2776, 0.6878], ["O", 0.0954, 0.8453, 0.3356], ["N", 0.4392, 0.6473, 0.8685], ["H", 0.1821, 0.6203, 0.2139], ["H", 0.3289, 0.2582, 0.2062], ["H", 0.764, 0.1246, 0.2121], ["H", 0.5468, 0.4389, 0.2375], ["H", 0.3338, 0.6002, 0.8721], ["H", 0.4889, 0.7038, 0.8979], ["H", 0.9609, 0.5852, 0.913], ["H", 0.2038, 0.8555, 0.9168]]}, "definitions": "The barrier for holes is the channel's valence edge less the insulator's, and that for electrons is the insulator's conduction edge less the channel's. By our own rule, the glass's valence edge passes over one filled level for every 20 anions, which in oxides usually puts it 0.2 to 0.7 eV under the highest, and with nitrogen can put it further. Its conduction edge passes over up to as many empty levels that are spread over fewer than ten atoms.", "run_times": ["r²SCAN and HSE06 on the channel in our DFT code, 2 runs (3 to 12 atoms): 22 to 28 s each on 16 vCPUs (AMD EPYC, Intel Xeon).", "melt, quench and vibrations of the glass with PET-MAD, 6 runs (105 atoms): 845 to 952 s each on 4 vCPUs (Intel Xeon).", "r²SCAN relaxation of the glass in our DFT code, 6 runs (105 atoms): 141 to 367 s each on 16 vCPUs (AMD EPYC, Intel Xeon).", "levels of the glass in our DFT code, once with HSE06 and twice with dielectric-dependent PBE0, 6 runs (105 atoms): 187 to 433 s each on 16 vCPUs (AMD EPYC, Intel Xeon).", "melt and quench of the film with PET-MAD, 16 runs (132 atoms): 909 to 2,405 s each on 4 vCPUs (AMD EPYC, Intel Xeon).", "relaxation of the sheet on the film with PET-MAD and D3, 16 runs (168 atoms): 237 to 1,228 s each on 4 vCPUs (AMD EPYC, Intel Xeon).", "r²SCAN+rVV10 relaxation of the stack in our DFT code, 16 runs (168 atoms): 63 to 163 s each on 16 vCPUs (AMD EPYC, Intel Xeon)."]}